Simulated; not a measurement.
{"formula": "Ni6CuAl5", "space_group": "Immm", "property": "orbital make-up of the electronic states", "method": {"name": "r²SCAN, with Löwdin's projections of the states", "program": "our DFT code", "known_error": "In our tests on 61 crystals, our DFT code and VASP agreed within 0.05 eV on a centre and 1 point on a share nine times in ten, but another choice of orbitals often changes a share by 10 to 60% of itself, and typically moves a centre by 0.1 eV, or by 0.3 for an early metal's d and 0.7 for a metal's p."}, "notes": ["Our DFT code projects the states on free atoms' orbitals, made orthogonal by Löwdin's method, and our own script averages over energy, so counts and shares are approximate.", "A shell's centre is the mean energy of the middle 80% of its filled states, over all its element's atoms, and its marks are the means around their 10% and 90% points. Its count includes its share of the bonds, so a formally empty shell has one too.", "Energies are from the Fermi level, and states are counted down to −12 eV, or −17 for Al 3p. A shell may have gaps between its marks, so its centre is a mean and needn't be a level. Weight in a distant band can pull a mark far out, and the centre too.", "Densities of states are of both spins, and are converged to about 5%, except beside narrow peaks and in dips. Those at the Fermi level are averaged over about 0.1 eV, so beside a steep edge they take in its tail.", "The rest of the states lies in shells that aren't named, such as most elements' outer s, or in no orbital, as between the atoms. Most metals' empty p shells aren't projected on, so their neighbours' counts and shares take in part of that weight."], "structure": {"cell": {"a": 4.003, "b": 5.773, "c": 12.025}, "sites": [["Ni", "4g", 0, 0.2574, 0], ["Ni", "8l", 0, 0.2466, 0.3314], ["Cu", "2b", 0, 0.5, 0.5], ["Al", "2c", 0.5, 0.5, 0], ["Al", "4i", 0, 0, 0.162], ["Al", "4j", 0.5, 0, 0.3322]], "relaxed_in": "r²SCAN", "starting_structure": "a calculated one from the Alexandria database"}, "values": {"filled_shells": {"Ni 3d": {"electrons_per_atom": 9.0, "centre_eV": -2.27, "lower_mark_eV": -4.0, "upper_mark_eV": -1.0}, "Cu 3d": {"electrons_per_atom": 9.7, "centre_eV": -3.08, "lower_mark_eV": -4.3, "upper_mark_eV": -1.5}, "Al 3p": {"electrons_per_atom": 2.5, "centre_eV": -4.47, "lower_mark_eV": -8.3, "upper_mark_eV": -1.3}}, "states_at_the_fermi_level_per_eV_per_atom": 0.47, "mean_states_per_eV_per_atom_in_ranges_from_the_fermi_level": {"−1.5 to 0 eV": 0.7, "−0.3 to 0 eV": 0.57, "0 to 0.3 eV": 0.4, "0 to 1.5 eV": 0.3}, "shares_at_the_fermi_level_percent": {"Ni 3d": 60, "Al 3p": 25, "Cu 3d": 2, "the rest": 13}, "states_at_the_fermi_level_per_eV_per_atom_of_its_element": {"Ni 3d": 0.56, "Cu 3d": 0.13, "Al 3p": 0.27}}, "ground_state": {"method": "r²SCAN", "program": "our DFT code", "energy_above_hull_meV_per_atom": 7, "magnetic_order": "none"}, "notes_on_the_results": {"notes": ["Within 1.5 eV of the Fermi level the density of states, per eV and atom and averaged over about 0.1 eV, is highest (1.36) at the lower end of that range. Within 1.5 eV of the Fermi level it is lowest (0.19) at the upper end of that range."]}, "run_times": {"this_property": ["Our DFT code, r²SCAN single point with density of states (12 atoms, 9×9×9 k-mesh, 17×17×17 k-mesh for the density of states): 47 s on 16 vCPUs (AMD EPYC)."]}}